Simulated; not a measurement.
{"formula": "Y2FeCo3", "space_group": "P6_3/mmc", "property": "plasma frequency and Fermi velocity", "method": {"name": "r²SCAN", "program": "The DFT code and BoltzTraP2 26.3.1", "known_error": "In our tests on 28 metals, its plasma frequencies missed the measured ones by 13% in the median and were mostly too high, most of all in the magnets Fe and FeSn, at 1.7 and 2.6 times the measured."}, "notes": ["BoltzTraP2 interpolated the bands from 105 irreducible k-points. The sums over the Fermi surface are at 300 K, without spin–orbit coupling. The plasma frequency is Drude's, unscreened. All electrons are taken to have one mean free path λ, which isn't calculated. Correlations that make electrons heavier are left out.", "These are the figures of the magnetic order that is given, and can change much with that order.", "The remaining notes are on the crystal's structure and ground state.", "r²SCAN puts the magnetic metals Cr, Fe and Co too low in energy beside many of their compounds, so one that has been made can seem unstable, most of all where that element is among its competing phases.", "r²SCAN can give a metal moments that are too large, or that the real one lacks, and can choose the wrong order."], "structure": {"cell": {"a": 5.193, "c": 8.19}, "sites": [["Y", "4f", "1/3", "2/3", 0.0603], ["Fe", "2a", 0, 0, 0], ["Co", "6h", 0.8341, 0.6682, 0.25]], "relaxed_in": "r²SCAN", "starting_structure": "a calculated one from the Alexandria database"}, "values": {"plasma_frequency_eV": 3.16, "rms_fermi_velocity_1e5_m_per_s": 2.7, "resistivity_times_mean_free_path_1e-16_ohm_m2": 16.4, "lowest_plasma_frequency_eV": 2.97, "highest_plasma_frequency_eV": 3.52, "resistivity_times_mean_free_path_along_best_axis_1e-16_ohm_m2": 14.2, "resistivity_times_mean_free_path_along_worst_axis_1e-16_ohm_m2": 17.7, "spin_polarisation_of_current_percent": 33}, "ground_state": {"method": "r²SCAN", "program": "dft", "energy_above_hull_meV_per_atom": 83, "magnetic_order": "ferromagnetic"}, "notes_on_the_results": {"notes": ["The plasma frequency is 2.97 eV in the ab plane and 3.52 along c, with a root mean square of 3.16.", "The resistivity times λ is 17.7 × 10⁻¹⁶ Ω m² in the ab plane and 14.2 along c, with a harmonic mean of 16.4.", "The mean plasma frequency is 2.57 eV for the majority spin and 1.84 eV for the minority spin, which add in squares. In these sums the two spins have 0.19 and 0.65 states per eV and atom, with root-mean-square velocities of 4.62 and 1.78 × 10⁵ m/s. With one relaxation time, the current's spin polarisation is 33%, in favour of the majority spin.", "The remaining notes are on the crystal's structure and ground state.", "Another structure of this formula, one built by analogy with a form of Tb₂FeCo₃, in space group R-3m, lies 21 meV per atom below the crystal."]}, "run_times": {"this_property": ["r²SCAN single point with band energies, 3 runs (12 atoms, 600 k-points, spin-polarised): from 21 s (bands at 48 k-points) to 40 s (bands at 320 k-points) on 16 vCPUs, summing to 89 s.", "BoltzTraP2, band interpolation and Boltzmann transport, 2 runs (12 atoms, 22 bands): 6 s (48 irreducible k-points) and 7 s (105 irreducible k-points) on 4 vCPUs (AMD EPYC).", "Together these used 25 vCPU-minutes."]}}